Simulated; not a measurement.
{"formula": "KH2PO4", "space_group": "P2_1/c", "property": "band gap under pressure", "method": {"name": "r²SCAN, from cells of slightly less and more volume with the shape and atoms relaxed, at 0 K", "program": "dft", "known_error": "In our tests of r²SCAN on nine mostly stiff crystals without moments, the gap's dE/d ln V was on average 1.0 eV from the measured one and its dE/dP 7 meV per GPa, though a soft crystal's error per GPa can be many times that."}, "notes": ["The remaining notes are on the crystal's structure and ground state.", "The gap in r²SCAN is typically 20 to 30% too narrow, by our tests."], "values": {"gap_slope_with_pressure_meV_per_GPa": 165, "gap_slope_with_log_volume_eV": -4.19, "least_direct_gap_slope_with_log_volume_eV": -4.08, "hydrostatic_bulk_modulus_GPa": 25.4}, "measured": ["Measured on KH2PO4 (tetragonal, I-42d): bulk modulus 26.7 GPa (single crystal, 293 K, Reuss value from single-crystal elastic constants).", "Measured on KH2PO4 (tetragonal, I-42d): bulk modulus 27 GPa (298 K, Reuss value from single-crystal elastic constants)."], "structure": {"cell": {"a": 6.169, "b": 4.479, "c": 13.956, "beta": 92.02}, "sites": [["K", "4e", 0.2339, -0.0076, 0.3709], ["H", "2a", 0, 0, 0], ["H", "2b", 0.5, 0, 0], ["H", "4e", 0.2637, 0.4828, 0.188], ["P", "4e", 0.2603, 0.0224, 0.1256], ["O", "4e", 0.103, 0.1683, 0.0506], ["O", "4e", 0.154, 0.7179, 0.6839], ["O", "4e", 0.3434, 0.2181, 0.6938], ["O", "4e", 0.4611, 0.6032, 0.5764]], "relaxed_in": "r²SCAN", "starting_structure": "a calculated one from the Materials Project"}, "ground_state": {"method": "r²SCAN", "program": "dft", "energy_above_hull_meV_per_atom": 12, "band_gap_eV": 6.19, "magnetic_order": "none"}, "notes_on_the_results": {"notes": ["With 2% less and more volume (steps of 0.02 in ln V), and the shape and atoms relaxed, the pressure changes by +0.54 and −0.48 GPa, which is a bulk modulus of 25.4 GPa. Each 1% of volume changes a by 0.10%, b by 0.32% and c by 0.58%, and the angles too.", "The r²SCAN gap changes by +85 meV when squeezed and by −82 meV when stretched, so dE/d ln V is −4.19 eV and dE/dP is 165.1 meV per GPa.", "The least direct gap changes by +83 meV when squeezed and by −80 meV when stretched, so its dE/d ln V is −4.08 eV and its dE/dP is 160.8 meV per GPa.", "The remaining notes are on the crystal's structure and ground state.", "The crystal lies 12 meV per atom above another structure of this formula, a measured one (COD 1008175) in space group Fdd2."]}, "run_times": {"this_property": ["r²SCAN relaxation in a fixed cell, 7 runs (32 atoms, 96 k-points): from 17 s (2 steps) to 80 s (7 steps) on 16 vCPUs (Intel Xeon), summing to 4.7 min.", "r²SCAN single point with band energies, 3 runs (32 atoms, 24 k-points): from 8 s (bands at 47 k-points) to 10 s (bands at 36 k-points) on 16 vCPUs (Intel Xeon), summing to 27 s.", "Together these used 83 vCPU-minutes."]}}